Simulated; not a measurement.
{"formula": "AgAu2O4", "space_group": "I4_1/a", "property": "refractive index and optical absorption", "method": {"name": "r²SCAN by independent particles, moved to HSE06's gap, without excitons, local fields, phonons or spin–orbit coupling", "program": "dft", "known_error": "We have no test on magnets, and in our tests on 54 other crystals with direct gaps over 1.2 eV, it missed the refractive index measured below the gap by 3% on average."}, "notes": ["Spin–orbit coupling, which is left out, may change the gap and this spectrum.", "The onsets share the error of HSE06's gap. We have no test on such magnets, and in our tests on 44 magnetic insulators of 3d metals HSE06 missed the measured gap by 0.7 eV on average.", "The remaining notes are on the crystal's structure and ground state.", "r²SCAN can choose the wrong magnetic order, or give one to a crystal that really has none."], "caution": "Some of these results are doubtful; see the notes after them.", "structure": {"origin_choice": 2, "cell": {"a": 5.854, "c": 10.6}, "sites": [["Ag", "4a", 0, 0.25, 0.125], ["Au", "8d", 0, 0, 0.5], ["O", "16f", 0.1891, 0.0405, 0.344]], "relaxed_in": "r²SCAN", "starting_structure": "a calculated one from the Open Quantum Materials Database"}, "values": {"refractive_index_at_long_wavelengths": 3.07, "electronic_permittivity": 9.42, "refractive_index_at_589_nm": 4.75, "refractive_index_at_589_nm_by_polarisation": {"across c": 5.13, "along c": 3.9}, "birefringence_at_long_wavelengths": 0.151, "birefringence_at_589_nm": 1.237, "abbe_number": null, "onset_of_direct_absorption_at_1_per_μm_eV": 1.69, "onset_above_band_gap_eV": 0.34, "onset_of_direct_absorption_at_10_per_μm_eV": 2.0, "direct_absorption_at_589_nm_per_μm": 35, "efficiency_of_an_ideal_solar_cell_0.5_μm_thick_by_direct_absorption_percent": 23.0}, "ground_state": {"method": "r²SCAN", "program": "dft", "energy_above_hull_meV_per_atom": 0, "magnetic_order": "ferromagnetic"}, "notes_on_the_results": {"notes": ["Every transition is moved up by 0.93 eV, which makes the least direct gap 1.53 eV, as in HSE06. The band gap in HSE06 is 1.34 eV, and without a phonon or the flip of a spin nothing is absorbed between the two.", "The transition across r²SCAN's least direct gap, at Γ, is weak: its Kane energy 2|p|²/m is 0.09 eV, as a mean over polarisations (0.00 across c and 0.27 along c). That is summed over the 2 transitions within about 0.03 eV of the lowest. No transition at that point up to 3.0 eV higher has a mean Kane energy of 1 eV.", "Some polarisation reaches 1 per μm at 1.57 eV, and at 1.75 eV all of them do, a spread of 0.18 eV. By axis, it is first reached at 1.75 eV across c and 1.57 eV along c.", "Up to 9 eV, the mean ε₂, smoothed, has peaks of 13 at 2.2 eV, 13 at 4.6 eV and 6.6 at 6.9 eV.", "Light of 589 nm lies above the direct gap, so the index there is the real part of a complex one, which we haven't tested and which can change fast with the wavelength. The mean index doesn't rise from 656 nm to 486, where it is 4.08 and 2.69, so it has no Abbe number.", "Sunlight (AM1.5G) offers 34.9 mA/cm² above the band gap of 1.34 eV, of which a film 500 nm thick on a mirror, with no reflection at its front, absorbs 24.0 by direct transitions. With only the radiative loss of a perfect absorber with that gap, a film's efficiency would be 23.0%. That is as uncertain as the absorption near the edge.", "The shift exceeds the gap that it corrects, so the strength of the absorption near the edge is uncertain. Where that absorption is strong, the index is uncertain too, even at long wavelengths. In a magnet one shift for all transitions is crude, and those within an ion's own shell, which colour many such crystals, are missing. If p, d or f levels of Au form a band edge, spin–orbit coupling mixes them, which can brighten a weak or forbidden transition, though not one that parity forbids, and can shrink the spread between polarisations.", "The remaining notes are on the crystal's structure and ground state.", "Without a U, the gap in r²SCAN of a compound with moments on an open d shell can be several times too narrow."]}, "run_times": {"this_property": ["HSE06 single point with band energies (14 atoms, 4×4×4 k-mesh, bands at 3 k-points, spin-polarised): 63 s on 16 vCPUs (AMD EPYC).", "r²SCAN single point with independent-particle optics, 2 runs (14 atoms, 256 k-points, spin-polarised): 22 s (1 k-point for the optics, 19 empty bands) and 3.4 min (41 empty bands) on 16 vCPUs (AMD EPYC).", "Together these used 77 vCPU-minutes."]}}